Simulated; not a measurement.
{"formula": "Ba3Fe2TiO9", "space_group": "P-3m1", "property": "relaxed structure and formation energy", "method": {"name": "r²SCAN+U (U = 2.5 eV on Fe and 1.4 eV on Ti)", "program": "dft", "known_error": "On oxides and halides with a U in our tests, it missed measured formation enthalpies by 0.03 eV per atom and volumes by 1% on average. Its competing phases and elements may have used any of our builds. Put on one zero, their energies agreed within 0.13 meV per atom in nine of ten, but about one magnetic run in fifty ended in another state."}, "notes": ["A learned potential took the relaxation's first steps, and DFT finished it. No distortion of lower symmetry was looked for, except any that an order of spins or orbitals brings, so the crystal may be unstable against one.", "The hull is built from a list of measured and predicted phases of these elements, in the same method. Most of those were relaxed by a learned potential and then loosely by DFT, which in a few left the potential's cell as it was.", "The energies of the metals with a U, and of O₂, F₂ and Cl₂, each have a shift that is fitted to measured formation enthalpies.", "A label such as Ba1 counts that element's sites, in the structure's order.", "The formation energy is relative to bcc Ba, Fe's fitted energy, Ti's fitted energy and O₂'s fitted energy.", "The relaxed crystal is itself among the listed phases, one from the Materials Project.", "In our tests on oxides, the gap in r²SCAN with a U missed measured ones by 0.5 eV on average, and was about as often too wide as too narrow.", "r²SCAN+U can choose the wrong magnetic order, or give one to a crystal that really has none."], "values": {"formation_energy_eV_per_atom": -2.598, "energy_above_hull_meV_per_atom": 15, "band_gap_eV": 0.66, "gap_is_direct": false, "least_direct_gap_eV": 0.95, "density_g_per_cm3": 6.07, "volume_Å3_per_atom": 13.05, "magnetic_order": "ferrimagnetic", "kind_of_order_is_decided_in_this_method": true, "net_moment_μB_per_formula_unit": 3.0, "dimensions_of_bonding": 3, "is_polar": false, "nearest_neighbours_Å": {"Ti–O": 1.87, "Fe–O": 1.89, "Ba–O": 2.83}, "neighbours": {"Ba1 and Ba2": "12 O at 2.83 to 2.90 Å", "Ba3": "12 O (6 at 2.85, 3 at 2.91 and 3 at 2.98 Å) [BaO₁₂ cuboctahedron]", "Fe1 and Fe2": "6 O at 2.03 Å [FeO₆ octahedron]", "Fe3": "6 O (3 at 1.89 and 3 at 1.91 Å) [FeO₆ octahedron, angles 83 to 93°]", "Ti": "6 O (3 at 1.87 and 3 at 2.07 Å) [TiO₆ octahedron, uneven bonds, angles 75 to 98°]", "O1": "2 Fe at 1.91 and 2.03 Å (179° apart) and 4 Ba (1 at 2.83, 2 at 2.85 and 1 at 2.86 Å)", "O2 and O3": "1 Ti at 1.87 to 2.07 Å, 1 Fe at 1.89 to 2.03 Å (Ti–O–Fe 86 to 174°) and 4 Ba at 2.83 to 2.98 Å"}, "shortest_distances_of_other_pairs_Å": {"Fe–Ti": 2.69, "Ba–Ti": 3.38, "Ba–Fe": 3.4, "Fe–Fe": 3.94, "Ba–Ba": 3.94}, "lowest_mixture_of_other_formulas": [{"formula": "Ba2FeTiO6", "space_group": "R3m", "share_of_atoms": 0.667, "formation_energy_eV_per_atom": -2.817, "structure_is_from": "our own calculations"}, {"formula": "BaFeO3", "space_group": "R3m", "share_of_atoms": 0.333, "formation_energy_eV_per_atom": -2.208}], "energy_above_that_mixture_meV_per_atom": 15}, "structure": {"cell": {"a": 5.699, "c": 13.916}, "sites": [["Ba", "2c", 0, 0, 0.2451], ["Ba", "2d", "1/3", "2/3", 0.0888], ["Ba", "2d", "1/3", "2/3", 0.4049], ["Fe", "1a", 0, 0, 0], ["Fe", "1b", 0, 0, 0.5], ["Fe", "2d", "1/3", "2/3", 0.8442], ["Ti", "2d", "1/3", "2/3", 0.6506], ["O", "6i", 0.1709, 0.8291, 0.9185], ["O", "6i", 0.1684, 0.8316, 0.5841], ["O", "6i", 0.4801, 0.5199, 0.7571]], "relaxed_in": "r²SCAN+U (U = 2.5 eV on Fe and 1.4 eV on Ti)", "before_relaxation": {"source": "a calculated one from the Materials Project", "space_group": "P-3m1", "cell": {"a": 5.772, "c": 14.119}, "sites": [["Ba", "2c", 0, 0, 0.2463], ["Ba", "2d", "1/3", "2/3", 0.0894], ["Ba", "2d", "1/3", "2/3", 0.4066], ["Fe", "1a", 0, 0, 0], ["Fe", "1b", 0, 0, 0.5], ["Fe", "2d", "1/3", "2/3", 0.8434], ["Ti", "2d", "1/3", "2/3", 0.6491], ["O", "6i", 0.1675, 0.8325, 0.9184], ["O", "6i", 0.1699, 0.8301, 0.5831], ["O", "6i", 0.4819, 0.5181, 0.7545]]}}, "notes_on_the_results": {"notes": ["Through its 12 O, Ba1 shares faces with 6 Ba, 5 Fe and 3 Ti, and corners with 12 Ba. Through its 12 O, Ba2 shares faces with 7 Ba and 7 Fe, and corners with 9 Ba and 3 Ti. Through its 12 O, Ba3 shares faces with 7 Ba, 3 Fe and 4 Ti, and corners with 9 Ba and 3 Fe. Through its 6 O, Fe1 shares faces with 8 Ba, and corners with 6 Fe (Fe–O–Fe 179°). Through its 6 O, Fe2 shares faces with 8 Ba, and corners with 6 Ti. Through its 6 O, Fe3 shares faces with 7 Ba and 1 Ti, and corners with 3 Ba and 3 Fe (Fe–O–Fe 179°). Through its 6 O, Ti shares faces with 7 Ba and 1 Fe, and corners with 3 Ba and 3 Fe.", "Another structure of this formula, one from the Materials Project in space group P6_3mc, lies 5 meV per atom below the crystal. That structure has a formation energy of −2.604 eV per atom and 13.0 Å³ per atom, and is listed with 30 atoms in its primitive cell. On its own mesh of k-points, that structure's gap is 1.0 eV in r²SCAN+U (a full calculation may find another magnetic order, and a gap that differs by about 1 eV).", "Occupations of the d shells' natural orbitals, out of 1 for each spin, with U = 2.5 eV on Fe and 1.4 eV on Ti: Fe1, majority 1.00 × 3, 0.96 × 2 and minority 0.24 × 2, 0.14 × 3; Fe2, majority 1.00 × 3, 0.99 × 2 and minority 0.24 × 2, 0.10 × 3; Fe3, majority 1.00 × 3, 0.74 × 2 and minority 0.39 × 2, 0.21 × 3; Ti, majority 0.30 × 2, 0.20, 0.19 × 2 and minority 0.28 × 2, 0.19 × 3.", "The band gap runs from the top of the valence bands at Γ in the minority spin to the bottom of the conduction bands at M in the other. The least direct gap within one spin lies at M."]}, "run_times": {"relaxation_and_ground_state": ["The learned potential PET-OMat, first guess at the structure, which DFT may not use (30 atoms): 13 s on 4 vCPUs (AMD EPYC).", "r²SCAN+U single point, 14 runs (30 atoms, 36 k-points, spin-polarised): from 25 s (light settings) to 92 s on 4 vCPUs (AMD EPYC), summing to 11 min.", "r²SCAN+U single point, 19 runs (spin-polarised): from 9 s (30 atoms, 50 k-points, light settings) to 2.6 min (120 atoms, 24 k-points, light settings) on 16 vCPUs (AMD EPYC), summing to 9.7 min.", "r²SCAN+U search for the lowest filling of the orbitals (30 atoms, 9 k-points, spin-polarised, light settings): 81 s on 4 vCPUs (AMD EPYC).", "r²SCAN+U relaxation, 5 runs (spin-polarised): from 27 s (30 atoms, 75 k-points, 7 steps) to 91 s (60 atoms, 36 k-points, 7 steps) on 16 vCPUs (AMD EPYC), summing to 4.6 min.", "r²SCAN+U single point (30 atoms, 36 k-points, light settings): 34 s on 4 vCPUs (AMD EPYC).", "r²SCAN+U single point with band energies, 2 runs (30 atoms, 144 k-points, spin-polarised): 25 s (bands at 23 k-points) and 34 s (bands at 58 k-points) on 16 vCPUs (AMD EPYC).", "Together these used 4.9 vCPU-hours."]}}